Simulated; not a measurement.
{"formula": "Y3CuAu2Cd2In", "space_group": "Amm2", "property": "relaxed structure and formation energy", "method": {"name": "r²SCAN", "program": "our DFT code", "known_error": "On alloys and other crystals with few anions or none in our tests, it missed measured formation enthalpies by 0.05 eV per atom and volumes by 1.5% on average. Its competing phases and elements may have used any of our builds. Put on one zero, their energies agreed within 0.13 meV per atom in nine of ten, but about one magnetic run in fifty ended in another state."}, "notes": ["A learned potential took the relaxation's first steps, and DFT finished it. No distortion of lower symmetry was looked for, except any that an order of spins or orbitals brings, so the crystal may be unstable against one.", "The values with spin–orbit coupling rest on a further run, with no atom moved. All the others leave it out. In our tests on six compounds, our DFT code and VASP differed by 0.01 eV per atom on average in the coupling's effect on the formation energy.", "The hull is built from a list of measured and predicted phases of these elements, in the same method. Most of those were relaxed by a learned potential and then loosely by DFT, which in a few left the potential's cell as it was.", "In our tests the cohesive energies of 22 transition metals missed by 0.4 eV per atom on average, and a compound carries its elements' errors in proportion.", "The states at the Fermi level are averaged over about 0.1 eV.", "A label such as Y1 counts that element's sites, in the structure's order.", "Our list of phases has no other structure of this formula, so none was compared."], "values": {"formation_energy_eV_per_atom": -0.68, "energy_above_hull_meV_per_atom": 0, "cohesive_energy_eV_per_atom": 3.75, "band_gap_eV": 0.0, "states_at_fermi_level_per_eV_per_atom": 0.65, "unenhanced_sommerfeld_coefficient_mJ_per_K2_per_mol_of_atoms": 1.53, "density_g_per_cm3": 8.95, "volume_Å3_per_atom": 21.93, "magnetic_order": "none", "formation_energy_with_spin_orbit_eV_per_atom": -0.701, "band_gap_with_spin_orbit_eV": 0.0, "states_at_fermi_level_with_spin_orbit_per_eV_per_atom": 0.58, "dimensions_of_bonding": 3, "is_polar": true, "nearest_neighbours_Å": {"Cu–In": 2.68, "Cu–Cd": 2.7, "Au–Cd": 2.96, "Y–Au": 3.01}, "neighbours": {"Y1": "4 Au at 3.03 Å, 1 Cu at 3.12 Å, 2 In at 3.32 Å and 4 Cd at 3.33 Å", "Y2": "4 Au (2 at 3.01 and 2 at 3.03 Å), 1 Cu at 3.15 Å, 4 Cd (2 at 3.27 and 2 at 3.35 Å) and 2 In at 3.37 Å", "Cu": "2 In at 2.68 Å, 4 Cd at 2.70 Å and 3 Y (1 at 3.12 and 2 at 3.15 Å)", "Au": "2 Cd at 2.96 Å, 1 In at 2.96 Å and 6 Y (2 at 3.01 and 4 at 3.03 Å)", "Cd": "2 Cu at 2.70 Å, 2 Au at 2.96 Å, 1 In at 3.26 Å, 1 Cd at 3.27 Å and 6 Y (2 at 3.27, 2 at 3.33 and 2 at 3.35 Å)", "In": "2 Cu at 2.68 Å (92° apart), 2 Au at 2.96 Å, 2 Cd at 3.26 Å and 6 Y (2 at 3.32 and 4 at 3.37 Å)"}, "shortest_distances_of_other_pairs_Å": {"Y–Y": 3.86, "Cu–Cu": 3.86, "Au–Au": 3.86, "In–In": 3.86}, "lowest_mixture_of_other_formulas": [{"formula": "YAuCd", "space_group": "P-62m", "share_of_atoms": 0.333, "formation_energy_eV_per_atom": -0.734, "structure_is_from": "the Materials Project"}, {"formula": "YCdIn", "space_group": "P6_3mc", "share_of_atoms": 0.25, "formation_energy_eV_per_atom": -0.559, "structure_is_by_analogy": true}, {"formula": "YCu4Cd", "space_group": "F-43m", "share_of_atoms": 0.167, "formation_energy_eV_per_atom": -0.248, "structure_is_by_analogy": true}, {"formula": "Y2Au2In", "space_group": "P4/mbm", "share_of_atoms": 0.139, "formation_energy_eV_per_atom": -0.911, "structure_is_from": "the Materials Project"}, {"formula": "YAu", "space_group": "Cmcm", "share_of_atoms": 0.111, "formation_energy_eV_per_atom": -0.957, "structure_is_from": "the Materials Project"}], "energy_above_that_mixture_meV_per_atom": -21}, "structure": {"cell": {"a": 3.858, "b": 13.318, "c": 7.683}, "sites": [["Y", "2a", 0, 0, 0], ["Y", "4d", 0, 0.206, 0.3909], ["Cu", "2a", 0, 0, 0.5934], ["Au", "4e", 0.5, 0.1662, 0.0951], ["Cd", "4e", 0.5, 0.1228, 0.7174], ["In", "2b", 0.5, 0, 0.351]], "relaxed_in": "r²SCAN", "before_relaxation": {"source": "a calculated one from the Open Quantum Materials Database", "space_group": "Amm2", "cell": {"a": 3.845, "b": 13.476, "c": 7.77}, "sites": [["Y", "2a", 0, 0, 0], ["Y", "4d", 0, 0.2054, 0.3939], ["Cu", "2a", 0, 0, 0.5952], ["Au", "4e", 0.5, 0.1661, 0.0976], ["Cd", "4e", 0.5, 0.1243, 0.7207], ["In", "2b", 0.5, 0, 0.35]]}}, "notes_on_the_results": {"notes": ["The formation energy is relative to hcp Y (ferromagnetic in r²SCAN, unlike the real metal; the moments lower that metal by about 40 meV per Y atom), fcc Cu, fcc Au, hcp Cd and tetragonal In.", "No lower state came from starting with parallel or opposed spins."]}, "run_times": {"relaxation_and_ground_state": ["The learned potential PET-MAD, first guess at the structure, which DFT may not use (9 atoms): 11 s on 4 vCPUs (AMD EPYC).", "Our DFT code, r²SCAN single point, 9 runs (9 atoms): from 12 s (54 k-points, spin-polarised) to 79 s (480 k-points) on 4 vCPUs, summing to 5.1 min.", "Our DFT code, r²SCAN single point, 4 runs (spin-polarised, light settings): from 14 s (9 atoms, 168 k-points) to 80 s (18 atoms, 90 k-points) on 16 vCPUs (Intel Xeon), summing to 2.6 min.", "Our DFT code, r²SCAN relaxation, 2 runs (9 atoms): 23 s (180 k-points, 9 steps) and 36 s (480 k-points, 7 steps) on 16 vCPUs (Intel Xeon).", "Our DFT code, r²SCAN single point with band energies (9 atoms, 210 k-points, bands at 202 k-points): 11 s on 16 vCPUs (AMD EPYC).", "Our DFT code, r²SCAN single point with density of states (9 atoms, 128 k-points, 1,024-point k-mesh for the density of states): 11 s on 16 vCPUs (Intel Xeon).", "Our DFT code, r²SCAN+SOC single point with density of states (9 atoms, 128 k-points, 1,024-point k-mesh for the density of states): 66 s on 16 vCPUs (Intel Xeon).", "Together these used 1.7 vCPU-hours."]}}